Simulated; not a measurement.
{"formula": "NiB", "space_group": "Cmcm", "property": "a structure, formation energy and energy above competing phases from up to four learned potentials", "method": {"name": "a look by learned potentials, starting from the crystal as relaxed in r²SCAN", "program": "UPET 0.3.1; MACE 0.3.16; ASE 3.30", "run_in": "the learned potential PET-OMATPES", "as_run": ["Learned potentials relaxed the crystal again, with its symmetry kept, so the structure and all values here come from their relaxations and not from DFT's. They give no moments and no gap. This is PET-OMATPES's structure."], "in_general": "Up to four learned potentials, and not DFT, relax the crystal, its elements and its likeliest competing phases: PET-MAD 1.6 and PET-OMATPES, which learned r²SCAN, and PET-OMat and MACE-MPA-0, which learned PBE. The first that suits it gives the values. None has dispersion or tells magnetic orders apart. For nine in ten dense, nonmagnetic crystals, volume was within 1% of r²SCAN's, and energy above competing phases within 25 meV per atom. ASE relaxes each structure, and our own scripts compare their energies. A gas is taken as a solid, with a fixed correction to r²SCAN's gas in the potentials that learned that functional."}, "notes": ["potential | learned from | space group | volume (Å³ per atom) | formation energy (eV per atom) | height above the lowest mixture (meV per atom) | height above the formula's lowest other listed structure (meV per atom)", "Fixed settings of the potentials' relaxations of a crystal and its competing phases, unless a run says otherwise: BFGS moves the atoms and the cell together, in steps of up to 0.15 Å, until the forces are under 0.003 eV/Å or ten energies in a row lie within 0.04 meV per atom. It stops after 300 steps, or fewer in a cell of over 20 atoms, and has then settled only if its energy moved by under 2 meV per atom in the last fifth of those steps."], "values": {"volume_in_a_learned_potential_at_its_own_relaxed_structure_in_Å³_per_atom": 7.9, "formation_energy_in_a_learned_potential_at_its_own_relaxed_structures_in_eV_per_atom": -0.247, "energy_above_competing_phases_in_a_learned_potential_at_its_own_relaxed_structures_in_meV_per_atom": -2}, "structure": {"cell": {"a": 2.917, "b": 7.308, "c": 2.964}, "sites": [["Ni", "4c", 0, 0.1467, 0.25], ["B", "4c", 0, 0.432, 0.25]], "relaxed_in": "r²SCAN", "starting_structure": "a measured one from the Crystallography Open Database"}, "notes_on_the_results": {"notes": ["Learned potentials relaxed the crystal again, with its symmetry kept, so the structure and all values here come from their relaxations and not from DFT's. They give no moments and no gap. This is PET-OMATPES's structure.", "Relaxed NiB: space group Cmcm, 4 atoms in the primitive cell, 7.90 Å³ per atom, 7.30 g/cm³", "{\"group\": \"Cmcm\", \"cell\": {\"a\": 2.92, \"b\": 7.305, \"c\": 2.964}, \"sites\": [[\"Ni\", \"4c\", 0, 0.1467, 0.25], [\"B\", \"4c\", 0, 0.4322, 0.25]]}", "Neighbours: Ni has 7 B (1 at 2.09, 2 at 2.14 and 4 at 2.16 Å) and 6 Ni (4 at 2.57 and 2 at 2.61 Å). B has 2 B at 1.78 Å (112° apart) and 7 Ni (1 at 2.09, 2 at 2.14 and 4 at 2.16 Å).", "PET-OMATPES | r²SCAN | Cmcm | 7.90 | −0.247 | −2 | −6", "PET-OMat | PBE | Cmcm | 8.02 | −0.217 | 21 | 8", "MACE-MPA-0 | PBE | Cmcm | 7.94 | −0.250 | −1 | 2", "Each potential's energies are on its own scale. It relaxed the elements too, and the listed phases that were likeliest to compete: 3 compounds of other formulas and 2 other structures of this formula. In PET-OMATPES the energy above these competing phases is −2 meV per atom, which is the height above the mixture.", "PET-MAD is left out, since it learned from calculations without spin. Given the above, the following numbers count as no result, and can be far off. PET-MAD gave a volume of 7.88 Å³ per atom, a formation energy of −0.308 eV per atom, a height of 12 meV per atom above the lowest mixture and a height of 4 meV per atom above the formula's lowest other listed structure.", "In PET-OMATPES and PET-OMat, the lowest mixture is 88% Ni₄B₃ (from the Materials Project, space group Pnma) and 12% elemental B (space group R-3m), by atoms. In MACE-MPA-0 and PET-MAD, it is 88% Ni₄B₃ (from the Materials Project, space group C2/c) and 12% elemental B (space group R-3m), by atoms. In PET-OMATPES, the formula's lowest other listed structure is NiB (structure by analogy, space group I4_1/amd). In PET-OMat, MACE-MPA-0 and PET-MAD, it is NiB (structure by analogy, space group Pnma).", "Relaxing the crystal took 14 steps in PET-OMATPES (from PET-OMat's result), 15 steps in PET-OMat and 16 steps in MACE-MPA-0."]}, "run_times": {"this_calculation": ["The learned potentials MACE-MPA-0, PET-MAD, PET-OMat and PET-OMATPES, relaxation in each, 10 runs: from 13 s (4 atoms) to 34 s (28 atoms) on 4 vCPUs (AMD EPYC), summing to 3.5 min."]}}